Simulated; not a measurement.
{"formula": "Ba2CuZnSn2", "space_group": "P-6m2", "property": "electric field gradients and quadrupole couplings", "method": {"name": "r²SCAN", "program": "dft", "known_error": "In our tests on 74 crystals, 83 quadrupole couplings of various elements lay typically 10% from the measured ones, and within 25% four times in five, though small ones can be far off."}, "notes": ["The gradients are for atoms at rest. Vzz is the tensor's principal value of largest size. A coupling is the size of eQVzz/h, for the isotope's tabulated quadrupole moment Q (Stone, IAEA, INDC(NDS)-0833, 2021). A site's number counts its element's sites in the structure's order.", "Spin–orbit coupling is left out, which can move the gradients at and beside Sn. In our tests it moved some heavy elements' by next to nothing, and Bi's in Bi₂Se₃ by over half."], "caution": "Some of these results are doubtful; see the notes after them.", "structure": {"cell": {"a": 4.601, "c": 10.169}, "sites": [["Ba", "2g", 0, 0, 0.2421], ["Cu", "1c", "1/3", "2/3", 0], ["Zn", "1f", "2/3", "1/3", 0.5], ["Sn", "1d", "1/3", "2/3", 0.5], ["Sn", "1e", "2/3", "1/3", 0]], "relaxed_in": "r²SCAN", "starting_structure": "a calculated one from the Open Quantum Materials Database"}, "values": {"sites": {"Ba": {"Vzz_1e21_V_per_m2": -4.49, "asymmetry": 0.0, "isotope": "137Ba", "quadrupole_coupling_size_MHz": 25.6, "highest_NQR_line_MHz": 12.8}, "Cu": {"Vzz_1e21_V_per_m2": 3.65, "asymmetry": 0.0, "Vzz_axis": "along c", "isotope": "63Cu", "quadrupole_coupling_size_MHz": 19.4, "highest_NQR_line_MHz": 9.72}, "Zn": {"Vzz_1e21_V_per_m2": 8.46, "asymmetry": 0.0, "isotope": "67Zn", "quadrupole_coupling_size_MHz": 25.0, "highest_NQR_line_MHz": 7.49}, "Sn1": {"Vzz_1e21_V_per_m2": -8.99, "asymmetry": 0.0}, "Sn2": {"Vzz_1e21_V_per_m2": -12.2, "asymmetry": 0.0}}}, "ground_state": {"method": "r²SCAN", "program": "dft", "energy_above_hull_meV_per_atom": 66, "magnetic_order": "none"}, "notes_on_the_results": {"notes": ["By Löwdin's projections, Cu's d orbitals hold 9.76 electrons, and dxy + dx²−y² − (dxz + dyz)/2 − dz² is −0.07, with z along the axis of Vzz. These counts move charge from anions to cations, so they compare only between sites with like neighbours, and to about 0.03 electron. A positive imbalance makes Vzz more positive, but uneven p orbitals, which aren't counted, often outweigh it.", "At Ba, Zn, Sn1 and Sn2, a coarser mesh of k-points may change the gradient by up to a quarter, or by 0.04 × 10²¹ V/m² where it is small."]}, "run_times": {"this_property": ["r²SCAN single point with electric field gradients (6 atoms, 2,592 k-points): 12 s on 16 vCPUs (AMD EPYC).", "r²SCAN single point with electric field gradients (6 atoms, 1,372 k-points): 25 s on 4 vCPUs (AMD EPYC).", "r²SCAN single point (6 atoms, 605 k-points): 33 s on 4 vCPUs (Intel Xeon).", "Together these used 7.1 vCPU-minutes."]}}